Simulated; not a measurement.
{"material": "amorphous Si₄₆Al₂₉Sr₂₅ oxide", "family": "silicate glasses and oxynitrides", "design": {"base": "Si", "second": "Al", "second_percent": 29, "third": "Sr", "third_percent": 25, "fourth": null, "fourth_percent": 0, "nitrogen": 0}, "nominal_atomic_percent": {"Al": 11.13, "O": 61.61, "Si": 17.66, "Sr": 9.6}, "method": "One cell of this glass, which learned potentials quenched from the melt and DFT then relaxed. One cell's values scatter about the glass's. Springs kept the hot anions from pairing. So fast a quench leaves more disorder than a real glass has, and the composition may really crystallise or unmix. VASP then calculated the cells in r²SCAN+rVV10 at one k-point, without spin. A cell counts as relaxed if no force is over 0.15 eV/Å. A learned potential proposes how the ions follow a strain or a field, and directions in which it slides are pinned. That can leave one cell's modulus a fifth too high. The moduli are Voigt's averages, an upper bound. Neighbours are counted within 1.32 times the cation's usual distance to its three nearest anions, and their means are over the cations. The mean bond length averages each kind of bond's median. The formation energy is from the elements' crystals and molecules, whose runs had their own cutoff and k-meshes, with no correction. The electrons' responses are plain r²SCAN's. The spectrum is of independent electrons on a finer mesh, with the empty bands raised by HSE06's shift. Tauc's line is fitted where α is 30,000 to 200,000 per cm, and no gap is given where it ends well below the cells' lowest transitions. The index is at 633 nm, from ε∞ in a finite field, with that spectrum's dispersion.", "check_against_measurements": {"summary": "Against measurements on dense films and bulk glasses of oxides and oxynitrides, this method's mean error, and its root-mean-square error in a change, were: density 1% low and 5% (45 cases); Young's modulus 18% low and 21% (29 cases); index 1% high and 3% (34 cases); dielectric constant κ 3% low and 37% (76 cases); Tauc gap 13% low and 23% (31 cases, and 1 with no value). Over amorphous materials of all sorts, they were 1% high and 2% for 50 bond lengths, and 1% high and 13% for 53 coordination numbers. No formation energy or thermal conductivity was compared.", "properties": {"density": {"bar": "met", "least_change_taken_as_resolved": "12%"}, "Young's modulus": {"bar": "missed, with an error in a change of 21% (23% among films), against a bar of 11% and 64% for predicting no change", "least_change_taken_as_resolved": "26%"}, "refractive index": {"bar": "missed, with an error in a change of 4.1% among films, against a bar of 3.5% and 19% for predicting no change", "least_change_taken_as_resolved": "7%"}, "dielectric constant κ": {"bar": "missed, with an error in a change of 37% (45% among films), against a bar of 15% and 90% for predicting no change", "least_change_taken_as_resolved": "57%"}, "Tauc gap": {"bar": "missed, with an error in a change of 23%, against a bar of 9% and 39% for predicting no change", "least_change_taken_as_resolved": "26%"}, "mean bond length": {"bar": "missed, with an error in a change of 2.7% among films, against a bar of 2% and 22% for predicting no change", "least_change_taken_as_resolved": "4%"}, "mean coordination number": {"bar": "missed, with an error in a change of 13% (15% among films), against a bar of 10% and 69% for predicting no change", "least_change_taken_as_resolved": "17%"}}}, "atoms_in_the_cell": {"Al": 10, "O": 61, "Si": 18, "Sr": 10}, "density_g_per_cm3": 3.218, "youngs_modulus_gpa": 79.452, "mean_coordination": 4.895, "mean_bond_length_angstrom": 2.05, "formation_energy_ev_per_atom": -3.16, "static_dielectric_constant": 7.433, "refractive_index": 1.61, "tauc_gap_ev": 6.204, "bulk_modulus_gpa": 56.05, "shear_modulus_gpa": 31.435, "electronic_dielectric_constant": 2.555, "hse06_gap_between_levels_at_gamma_ev": 5.418, "failures": [], "structure_from_the_learned_potential": {"cubic_cell_side_angstrom": 11.133, "positions_angstrom": {"Al": [[7.304, 6.373, 5.237], [9.381, 1.066, 8.168], [4.396, 7.2, 5.109], [0.86, 7.624, 1.951], [5.168, 1.058, 6.087], [0.528, 7.62, 6.28], [1.048, 5.308, 10.925], [6.466, 3.426, 9.459], [0.882, 2.473, 9.58], [10.631, 2.058, 4.384]], "O": [[10.753, 3.458, 5.476], [10.814, 2.48, 8.176], [5.896, 10.403, 9.823], [1.38, 9.023, 1.012], [3.556, 8.277, 10.725], [2.267, 10.697, 3.656], [2.571, 2.814, 9.305], [9.271, 1.17, 9.936], [3.979, 8.796, 4.582], [1.732, 6.637, 7.024], [7.781, 3.618, 2.423], [8.758, 6.399, 9.077], [7.529, 4.654, 4.89], [8.765, 1.763, 6.711], [4.515, 0.5, 4.536], [1.776, 7.977, 3.428], [6.22, 0.139, 1.216], [9.93, 0.348, 1.141], [3.622, 4.872, 7.866], [1.728, 9.624, 8.678], [6.356, 8.655, 0.904], [5.519, 10.989, 7.317], [1.875, 0.638, 6.755], [4.847, 3.878, 9.97], [4.263, 7.232, 6.861], [6.392, 1.75, 8.98], [11.081, 6.696, 4.87], [0.004, 6.347, 9.937], [7.807, 10.987, 4.964], [0.387, 3.634, 10.803], [3.393, 5.615, 5.202], [5.284, 4.106, 1.814], [10.636, 4.998, 7.655], [3.108, 10.887, 0.198], [6.253, 7.068, 9.348], [3.293, 1.707, 2.396], [4.031, 2.239, 6.681], [0.86, 0.781, 9.973], [2.696, 5.278, 10.311], [7.378, 6.87, 6.898], [1.643, 3.416, 6.862], [10.482, 9.878, 10.106], [10.9, 0.548, 5.169], [8.546, 7.371, 4.477], [7.184, 3.35, 11.098], [9.668, 5.087, 3.456], [5.833, 6.659, 4.385], [8.166, 10.001, 10.957], [3.746, 9.171, 2.092], [1.156, 5.961, 1.437], [10.745, 10.951, 7.751], [7.02, 4.617, 8.344], [6.456, 2.075, 5.452], [10.256, 7.499, 2.415], [10.408, 7.593, 7.529], [7.218, 5.791, 1.01], [0.069, 2.536, 2.845], [0.65, 9.341, 5.928], [8.812, 2.374, 4.253], [2.369, 2.122, 4.714], [8.012, 10.881, 8.18]], "Si": [[10.312, 6.331, 8.557], [6.511, 0.198, 8.586], [7.221, 6.221, 8.416], [0.554, 10.889, 6.321], [0.57, 10.504, 9.207], [0.007, 3.615, 7.025], [2.859, 9.148, 3.469], [8.504, 3.985, 3.821], [7.927, 1.39, 5.402], [2.476, 2.112, 6.373], [9.472, 10.953, 10.853], [6.781, 4.287, 1.259], [9.875, 6.742, 3.802], [3.158, 0.972, 3.782], [2.959, 9.352, 0.583], [3.399, 4.2, 9.336], [6.564, 10.081, 0.204], [3.173, 6.003, 6.835]], "Sr": [[4.952, 6.532, 0.219], [4.575, 1.7, 0.358], [1.135, 0.55, 1.46], [1.203, 4.603, 3.631], [8.678, 9.166, 6.597], [4.024, 9.042, 8.545], [5.161, 3.945, 4.253], [9.55, 2.712, 0.838], [6.062, 9.872, 3.213], [8.564, 7.524, 0.211]]}}, "structure_relaxed_by_dft": {"cubic_cell_side_angstrom": 11.068, "positions_angstrom": {"Al": [[7.207, 6.45, 5.123], [9.331, 1.027, 8.142], [4.377, 7.27, 5.064], [0.871, 7.585, 1.919], [5.127, 1.02, 6.095], [0.573, 7.548, 6.222], [1.055, 5.266, 10.854], [6.453, 3.395, 9.348], [0.909, 2.415, 9.517], [10.528, 2.056, 4.363]], "O": [[10.682, 3.442, 5.456], [10.753, 2.426, 8.143], [5.857, 10.34, 9.806], [1.376, 9.007, 1.009], [3.559, 8.23, 10.72], [2.185, 10.724, 3.62], [2.6, 2.749, 9.253], [9.216, 1.132, 9.904], [3.804, 8.866, 4.705], [1.775, 6.516, 6.902], [7.705, 3.523, 2.379], [8.653, 6.444, 9.004], [7.286, 4.724, 4.722], [8.698, 1.762, 6.718], [4.478, 0.545, 4.513], [1.732, 7.957, 3.413], [6.177, 0.114, 1.273], [9.879, 0.315, 1.179], [3.674, 4.782, 7.765], [1.725, 9.49, 8.614], [6.307, 8.556, 0.926], [5.487, 10.852, 7.281], [1.854, 0.637, 6.713], [4.854, 3.859, 9.903], [4.298, 7.173, 6.816], [6.356, 1.718, 8.886], [11.048, 6.605, 4.825], [11.007, 6.296, 9.932], [7.741, 10.924, 4.96], [0.426, 3.578, 10.745], [3.522, 5.59, 5.098], [5.248, 4.089, 1.73], [10.516, 4.953, 7.659], [3.122, 10.855, 0.223], [6.11, 7.023, 9.236], [3.312, 1.815, 2.41], [4.006, 2.196, 6.706], [0.867, 0.724, 9.909], [2.671, 5.251, 10.171], [7.301, 6.856, 6.808], [1.623, 3.42, 6.871], [10.417, 9.763, 10.067], [10.798, 0.549, 5.153], [8.55, 7.373, 4.459], [7.176, 3.305, 10.98], [9.552, 5.053, 3.438], [5.876, 7.145, 4.276], [8.112, 9.912, 10.932], [3.717, 9.167, 2.156], [1.198, 5.92, 1.425], [10.684, 10.841, 7.712], [6.993, 4.599, 8.245], [6.393, 2.072, 5.472], [10.207, 7.433, 2.369], [10.399, 7.547, 7.482], [7.244, 5.733, 0.985], [0.058, 2.516, 2.827], [0.675, 9.271, 5.861], [8.709, 2.401, 4.274], [2.368, 2.187, 4.713], [7.983, 10.767, 8.151]], "Si": [[10.216, 6.311, 8.524], [6.479, 0.154, 8.545], [7.131, 6.211, 8.322], [0.547, 10.811, 6.277], [0.571, 10.372, 9.155], [11.049, 3.59, 7.01], [2.777, 9.162, 3.503], [8.357, 3.984, 3.781], [7.86, 1.393, 5.408], [2.457, 2.119, 6.377], [9.421, 10.852, 10.823], [6.761, 4.237, 1.202], [9.835, 6.693, 3.769], [3.122, 1.022, 3.767], [2.968, 9.323, 0.626], [3.412, 4.151, 9.247], [6.513, 9.997, 0.25], [3.24, 5.925, 6.744]], "Sr": [[4.94, 6.471, 0.23], [4.59, 1.692, 0.336], [1.14, 0.609, 1.434], [1.209, 4.56, 3.62], [8.643, 9.102, 6.515], [4.044, 8.922, 8.527], [4.998, 3.664, 4.106], [9.503, 2.688, 0.826], [6.062, 9.705, 3.265], [8.581, 7.48, 0.233]]}}, "run_times": ["melt and quench on the learned potential PET-MAD-S 1.6 (with VASP's single points, to correct its pressure), 6 runs (99 to 104 atoms): 6,743 to 7,274 s each on 4 vCPUs (AMD EPYC).", "r²SCAN+rVV10 relaxation in VASP, 6 runs (99 to 104 atoms): 337 to 1,379 s each on 16 vCPUs (AMD EPYC, Intel Xeon).", "r²SCAN response to a field in VASP, 4 runs (99 to 104 atoms): 1,061 to 1,781 s each on 16 vCPUs (AMD EPYC).", "r²SCAN+rVV10 force constants in VASP, 4 runs (99 to 104 atoms): 447 to 743 s each on 16 vCPUs (AMD EPYC, Intel Xeon).", "r²SCAN+rVV10 elastic constants in VASP, 6 runs (99 to 104 atoms): 1,083 to 1,846 s each on 16 vCPUs (AMD EPYC, Intel Xeon).", "HSE06 levels in VASP, 4 runs (99 to 104 atoms): 148 to 315 s each on 16 vCPUs (AMD EPYC, Intel Xeon).", "r²SCAN optical spectrum in VASP, 4 runs (99 to 104 atoms): 494 to 805 s each on 16 vCPUs (AMD EPYC, Intel Xeon)."]}